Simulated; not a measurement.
{"formula": "BaTiO3", "space_group": "R3m", "property": "a dopant's or impurity's charge states, levels and formation energy", "of": {"defect": "Nb on Ba's site"}, "series": ["Guests on Ba's site in BaTiO3 (R3m)", "Nb on Ba's site in different crystals"], "results": {"r²SCAN": {"method": {"name": "r²SCAN supercell at one k-point, searched from several starting structures in PBEsol, corrected for its size, and set against HSE06's band edges, with the energies of the states that are stable or nearly so from a larger supercell of 130 atoms", "program": "VASP 6.6.1 for the supercells and the alignment of the band edges, and our DFT code for the host's permittivities, gap in HSE06 and competing phases, with our own scripts for the search, the relaxations and the size correction", "known_error": "As it's run here, against 33 measured levels of 4d and 5d metals on a site (21 in Si or Ge), this method was 0.18 eV off on average, or 14% of the gap (35% at worst), and mostly too high, where guessing mid-gap is 26% off. Any that it didn't find in the gap (5) count as at its edge. That passed our mark. The tests of the method as it's run here weren't blind: the calculation, and our rules for which values count, were refined after results on those cases had been seen, though nothing was fitted to them. Formation energies were checked only for 8 interstitial 3d metals in Si, and were 0.43 eV (16%) from measured ones on average, and mostly too low.", "formation_energies": "They are VASP's, all lowered by 0.05 eV, which is our DFT code's difference from it on single points at a charge of +3, each with its own elements. That is because VASP's PAW files here are lighter."}, "values": {"host_band_gap_in_HSE06_eV": 3.96, "stable_charges": [3, 2, 1], "further_charges_may_be_stable": true, "transition_levels": [{"charges": "+3/+2", "above_valence_band_eV": 2.47, "below_conduction_band_eV": 1.49}, {"charges": "+2/+1", "above_valence_band_eV": null, "below_conduction_band_eV": null}], "formation_energy_with_fermi_level_at_valence_band_top_eV": {"+3": -6.77, "+2": -4.3, "+1": null}, "formation_energy_with_fermi_level_in_mid_gap_eV": -0.83, "growth_for_these_energies": {"favours_the_defect": "most", "chemical_potentials_from_elements_at_0_K_eV": {"Nb": -0.12, "Ba": -2.32}, "in_equilibrium_with": ["solid Ba₂Ti₁₃O₂₂ from the Materials Project", "solid Ba₃Ti₂NbO₉ from Alexandria", "solid Ba₂Ti₆O₁₃ from the Materials Project"]}, "unpaired_electrons": {"+3": 0, "+2": 1}, "capture_of_a_carrier": {"charge_before": 2, "captures": "hole", "zero_phonon_line_eV": 2.47, "relaxation_energy_eV": 0.78, "mean_phonon_energy_meV": 67, "huang_rhys_factor": 11.6, "classical_barrier_to_nonradiative_capture_eV": 0.92, "emission_peak_if_radiative_eV": 1.69, "emission_width_at_300_K_eV": 0.58}}, "bader_charges": {"method": "Bader's partition of r²SCAN's density in our DFT code, on VASP's structures and spins, in units of e. They are usually much smaller than formal charges.", "by_the_cell's_charge": {"+3": {"guest": 2.77, "atom_that_it_replaces": 1.58, "nearest_neighbours": [{"element": "O", "count": 5, "mean_charge": -1.25, "in_the_perfect_crystal": -1.29}]}, "+2": {"guest": 2.38, "atom_that_it_replaces": 1.58, "nearest_neighbours": [{"element": "O", "count": 5, "mean_charge": -1.28, "in_the_perfect_crystal": -1.29}]}}}, "second_code": {"method": "Our DFT code repeated the stable states in r²SCAN as single points on VASP's structures and spins, with its own PAW files and its own energies of the elements. It then searched each for a lower electronic state, with the spin free and the atoms held. The structures, the band edges, any change in a larger supercell and any hydrogen-like estimate are taken from the first calculation, so those aren't checked.", "levels_above_valence_band": {"(+3/+2)": {"VASP_eV": 2.47, "dft_eV": 2.56, "difference_as_percent_of_the_gap": 2.3}}, "formation_energy_from_the_elements_in_mid_gap": {"VASP_eV": 1.43, "dft_eV": 1.38, "difference_as_percent": -3.6}, "search_by_charge": {"+3": "It found no state more than 0.05 eV lower.", "+2": "It found no state more than 0.05 eV lower."}}, "g0w0": {"method": "Our DFT code ran G₀W₀ from r²SCAN, without spin–orbit coupling, on the host's own cell, with a k-mesh of 4×4×4, and on the defect's closed shells, with the supercell's 60 sites and one k-point. A closed shell's quasiparticle gives the level with the atoms held, and our own code corrects that for the cell's size, taking its charge as a point. VASP's energy of the relaxation that follows is added where an electron leaves, and subtracted where one arrives. A level that takes several electrons at once is the mean of its steps. These levels weren't converged in the cell's size or checked against measurements, and a d or f level can depend strongly on the functional from which G₀W₀ starts.", "host's_gap_eV": 4.08, "levels": {"(+3/+2)": {"r²SCAN's_level_as_percent_of_HSE06's_gap": 62, "G₀W₀'s_level_above_its_valence_band_eV": 2.51, "as_percent_of_its_gap": 62, "steps": [{"from_charge": 3, "to_charge": 2, "G₀W₀'s_level_with_the_atoms_held_eV": 3.54, "r²SCAN's_relaxation_energy_in_the_first_supercell_eV": 0.82, "change_in_a_larger_supercell_eV": -0.2}]}}}}, "HSE06": {"method": {"name": "HSE06 supercell at one k-point, with the atoms relaxed from where r²SCAN left them after a search in PBEsol, and also from where the other hybrid did, and corrected for its size, with r²SCAN's changes of energy in a larger supercell of 130 atoms", "program": "Our DFT code, after the semilocal runs in VASP 6.6.1, with our own scripts for the search, the relaxations and the size correction", "known_error": "As it's run here, against 33 measured levels of 4d and 5d metals on a site (21 in Si or Ge), this method was 0.12 eV off on average, or 10% of the gap (32% at worst), and mostly too high, where guessing mid-gap is 26% off. Any that it didn't find in the gap (6) count as at its edge. That passed our mark. The tests of the method as it's run here weren't blind: the calculation, and our rules for which values count, were refined after results on those cases had been seen, though nothing was fitted to them."}, "values": {"host_band_gap_eV": 4.16, "stable_charges": [3, 2, 1, 0], "further_charges_may_be_stable": true, "transition_levels": [{"charges": "+3/+2", "above_valence_band_eV": 2.55, "below_conduction_band_eV": 1.61}, {"charges": "+2/+1", "above_valence_band_eV": 3.59, "below_conduction_band_eV": 0.57}, {"charges": "+1/0", "above_valence_band_eV": null, "below_conduction_band_eV": null}], "capture_of_a_carrier": {"charge_before": 2, "captures": "hole", "zero_phonon_line_eV": 2.55, "relaxation_energy_eV": 0.95, "mean_phonon_energy_meV": 64, "huang_rhys_factor": 14.8, "classical_barrier_to_nonradiative_capture_eV": 0.67, "emission_peak_if_radiative_eV": 1.6, "emission_width_at_300_K_eV": 0.63}}}, "DD-RSH-CAM": {"method": {"name": "DD-RSH-CAM supercell at one k-point, with the atoms relaxed from where r²SCAN left them after a search in PBEsol, and also from where the other hybrid did, and corrected for its size, with r²SCAN's changes of energy in a larger supercell of 130 atoms", "program": "Our DFT code, after the semilocal runs in VASP 6.6.1, with our own scripts for the search, the relaxations and the size correction", "known_error": "As it's run here, against 31 measured levels of 4d and 5d metals on a site (21 in Si or Ge), this method was 0.17 eV off on average, or 13% of the gap (32% at worst), and mostly too high, where guessing mid-gap is 25% off. Any that it didn't find in the gap (6) count as at its edge. That passed our mark. It gave no value for 2 more. The tests of the method as it's run here weren't blind: the calculation, and our rules for which values count, were refined after results on those cases had been seen, though nothing was fitted to them."}, "values": {"host_band_gap_eV": 5.19, "stable_charges": [3, 2, 1, 0], "further_charges_may_be_stable": true, "transition_levels": [{"charges": "+3/+2", "above_valence_band_eV": 3.02, "below_conduction_band_eV": 2.17}, {"charges": "+2/+1", "above_valence_band_eV": 3.94, "below_conduction_band_eV": 1.25}, {"charges": "+1/0", "above_valence_band_eV": null, "below_conduction_band_eV": null}], "capture_of_a_carrier": {"charge_before": 2, "captures": "hole", "zero_phonon_line_eV": 3.02, "relaxation_energy_eV": 1.08, "mean_phonon_energy_meV": 61, "huang_rhys_factor": null, "classical_barrier_to_nonradiative_capture_eV": 0.88, "emission_peak_if_radiative_eV": 1.94, "emission_width_at_300_K_eV": 0.66}}}}, "agreement": "The functionals r²SCAN, HSE06 and DD-RSH-CAM agree that this defect can turn positive (a donor level), but not on its charges: in r²SCAN it is stable at a charge of +3, +2 and +1; in HSE06 and DD-RSH-CAM at +3, +2, +1 and 0. A level counts here however deep it is, and needn't dope the crystal. In r²SCAN a state at a disputed charge isn't counted, so that difference may not be real. Further charges may be stable in each. Of the levels that can be compared, (+2/+1) differs most: HSE06 and DD-RSH-CAM put it 86% and 76% of the way up their gaps, and differ by 10% of the gap. Levels that aren't settled in r²SCAN, HSE06 and DD-RSH-CAM are left out of this comparison, and may differ more. These results aren't independent: the hybrids start from r²SCAN's structures and spins, or from each other's, and try no other charge, and r²SCAN takes HSE06's band edges.", "formation_energy_from_the_elements_in_mid_gap": {"about": "The guest comes from its element at 0 K, and any atom that it replaces returns to its own, so no compound limits their chemical potentials. The Fermi level is in the middle of HSE06's gap, and each method has its own lowest charge there. The elements have r²SCAN's structures and magnetic orders in each method, but for weak moments and moves worth under 0.05 eV, and any change that r²SCAN found in a larger supercell is added in each. Unless it's noted otherwise, the r²SCAN and rev-vdW-DF2 values are VASP's, shifted by our DFT code's difference from it on single points in r²SCAN. The HSE06 value comes from the same code and supercells as its levels, with no dispersion forces. The rev-vdW-DF2 value comes from single points in VASP on r²SCAN's structures and spins, at each charge within 0.5 eV of the lowest in r²SCAN. HSE06's and rev-vdW-DF2's formation energies haven't been checked against measurements. HSE06's value rests on elemental Nb, and a hybrid is poorly suited to a metal with partly filled d bands.", "r²SCAN": {"program": "VASP, shifted towards our DFT code", "charge": 3, "energy_eV": 1.38}, "HSE06": {"program": "our DFT code", "charge": 3, "energy_eV": 1.29, "by_charge_with_fermi_level_at_valence_band_top_eV": {"+3": -4.95, "+2": -2.4, "+1": 1.18}}, "rev-vdW-DF2": {"program": "VASP, shifted towards our DFT code", "charge": 3, "energy_eV": 1.81}, "agreement": {"on_the_sign": "they agree", "spread_eV": 0.52, "spread_as_percent_of_the_mean_size": 35}}, "explaining_quantities": {"about": "These are for the first supercell, and the charges that came out stable, except those whose energy is only an estimate. Each functional relaxes from the last one's structure, and stops once it's predicted to gain under 8 meV more (16 in r²SCAN, after its first step), so distances may be a few hundredths of an Å off its own minimum, or still the last one's. One k-point can split bonds that should be equal, by as much as 6% for a soft centre in a narrow gap, and so a splitting of that size doesn't show a real distortion. A guest's move off its site may be false too. Orbitals are Kohn–Sham ones at the supercell's one k-point, which misses the band edges, and count from that functional's own valence-band top with no correction for the cell's charge, so they aren't transition levels. The nearest atoms needn't all be bonded.", "host_band_edges_on_r²SCAN's_structure_with_the_mean_potentials_aligned": {"r²SCAN": {"valence_band_top_eV": 0.0, "conduction_band_bottom_eV": 2.83}, "HSE06": {"valence_band_top_eV": -0.73, "conduction_band_bottom_eV": 3.23}}, "host_static_permittivity_in_r²SCAN_principal_values": [23.8, 46.5, 46.5], "r²SCAN": {"moments_and_shares": "within VASP's atomic spheres", "nearest_atoms_of_the_replaced_atom_Å": {"O": [2.79, 2.79, 2.8, 2.84, 2.84, 2.84, 2.84, 2.84, 2.85, 2.91, 2.91, 2.91]}, "by_charge": {"+3": {"nearest_atoms_Å": {"O": [1.93, 1.94, 2.0, 2.03, 2.03, 2.96, 2.99, 3.4], "Ti": [2.99, 3.19, 3.21], "Ba": [3.27]}, "guest_off_its_site_Å": 1.01, "largest_move_of_a_host_atom_Å": 0.85, "the_cell's_moment_μB": 0, "highest_filled_orbital": {"eV": -0.23, "percent_on_the_guest": 0}, "lowest_empty_orbital": {"eV": 2.67, "percent_on_the_guest": 62}}, "+2": {"nearest_atoms_Å": {"O": [2.0, 2.0, 2.05, 2.06, 2.4, 2.97, 3.0, 3.26], "Ti": [3.04, 3.18, 3.18], "Ba": [3.22]}, "guest_off_its_site_Å": 0.95, "largest_move_of_a_host_atom_Å": 0.46, "the_cell's_moment_μB": 1, "moment_on_the_guest_μB": 0.7, "highest_filled_orbital": {"eV": 1.89, "percent_on_the_guest": 73}, "lowest_empty_orbital": {"eV": 2.73, "percent_on_the_guest": 2}}}}, "HSE06": {"moments_and_shares": "Hirshfeld's and Voronoi's, in our DFT code", "nearest_atoms_of_the_replaced_atom_Å": {"O": [2.77, 2.77, 2.77, 2.84, 2.84, 2.84, 2.84, 2.84, 2.85, 2.93, 2.93, 2.94]}, "by_charge": {"+3": {"nearest_atoms_Å": {"O": [1.91, 1.92, 1.97, 2.01, 2.02, 3.01, 3.01], "Ti": [2.99, 3.19, 3.22, 3.41], "Ba": [3.26]}, "guest_off_its_site_Å": 1.04, "largest_move_of_a_host_atom_Å": 0.93, "the_cell's_moment_μB": 0, "highest_filled_orbital": {"eV": -0.23, "percent_on_the_guest": 0}, "lowest_empty_orbital": {"eV": 4.03, "percent_on_the_guest": 55}}, "+2": {"nearest_atoms_Å": {"O": [1.96, 1.97, 2.02, 2.02, 2.46, 3.02, 3.03, 3.28], "Ti": [3.04, 3.16, 3.2], "Ba": [3.2]}, "guest_off_its_site_Å": 0.99, "largest_move_of_a_host_atom_Å": 0.43, "the_cell's_moment_μB": 1, "moment_on_the_guest_μB": 0.77, "highest_filled_orbital": {"eV": 2.08, "percent_on_the_guest": 64}, "lowest_empty_orbital": {"eV": 4.14, "percent_on_the_guest": 2}}, "+1": {"nearest_atoms_Å": {"O": [1.96, 1.97, 2.01, 2.01, 2.56, 3.02, 3.03], "Ti": [3.05, 3.17, 3.18, 3.27], "Ba": [3.21]}, "guest_off_its_site_Å": 1.1, "largest_move_of_a_host_atom_Å": 0.37, "the_cell's_moment_μB": 2, "moment_on_the_guest_μB": 0.78, "highest_filled_orbital": {"eV": 2.65, "percent_on_the_guest": 0}, "lowest_empty_orbital": {"eV": 4.32, "percent_on_the_guest": 3}}}}, "DD-RSH-CAM": {"moments_and_shares": "Hirshfeld's and Voronoi's, in our DFT code", "nearest_atoms_of_the_replaced_atom_Å": {"O": [2.77, 2.77, 2.77, 2.84, 2.84, 2.84, 2.84, 2.84, 2.85, 2.94, 2.94, 2.94]}, "by_charge": {"+3": {"nearest_atoms_Å": {"O": [1.9, 1.91, 1.92, 2.0, 2.02, 2.99, 3.06], "Ti": [3.0, 3.19, 3.2, 3.39], "Ba": [3.26]}, "guest_off_its_site_Å": 1.07, "largest_move_of_a_host_atom_Å": 1.09, "the_cell's_moment_μB": 0, "highest_filled_orbital": {"eV": -0.22, "percent_on_the_guest": 0}, "lowest_empty_orbital": {"eV": 5.0, "percent_on_the_guest": 55}}, "+2": {"nearest_atoms_Å": {"O": [1.95, 1.96, 2.01, 2.01, 2.5, 3.03, 3.04, 3.27], "Ti": [3.04, 3.16, 3.2], "Ba": [3.18]}, "guest_off_its_site_Å": 1.01, "largest_move_of_a_host_atom_Å": 0.41, "the_cell's_moment_μB": 1, "moment_on_the_guest_μB": 0.78, "highest_filled_orbital": {"eV": 2.09, "percent_on_the_guest": 64}, "lowest_empty_orbital": {"eV": 5.17, "percent_on_the_guest": 4}}, "+1": {"nearest_atoms_Å": {"O": [1.94, 1.97, 2.0, 2.0, 2.62, 3.03, 3.04], "Ti": [3.06, 3.16, 3.18, 3.25], "Ba": [3.2]}, "guest_off_its_site_Å": 1.12, "largest_move_of_a_host_atom_Å": 0.36, "the_cell's_moment_μB": 2, "moment_on_the_guest_μB": 0.79, "highest_filled_orbital": {"eV": 2.11, "percent_on_the_guest": 1}, "lowest_empty_orbital": {"eV": 5.32, "percent_on_the_guest": 38}}}}}, "structure": {"host": {"relaxed_in": "r²SCAN", "relaxed_by": "our DFT code", "cell": {"a": 5.68, "c": 6.994}, "sites": [["Ba", "3a", 0, 0, 0], ["Ti", "3a", 0, 0, 0.4865], ["O", "9b", 0.1634, 0.8366, 0.3496]], "starting_structure": "a measured one from the Crystallography Open Database"}, "defect_in_r²SCAN": {"supercell_vectors_Å": [[-5.68, 6.558, -4.663], [2.84, 8.198, 4.663], [5.68, 6.558, -4.663]], "the_16_nearest_atoms_from_the_guest_by_charge_Å": {"+3": [["O", 1.88, 0.1, 0.42], ["O", 0.6, 0.82, -1.65], ["O", 0.06, 1.9, 0.63], ["O", 0.43, -1.89, 0.6], ["O", -0.83, -1.2, -1.42], ["O", 0.52, -0.55, 2.86], ["O", -2.25, 1.03, -1.67], ["Ti", 2.24, 1.84, -0.73], ["Ti", 2.11, -1.61, 1.76], ["Ti", -0.88, 0.11, -3.08], ["Ba", 2.13, -1.59, -1.91], ["O", -2.36, -2.35, 0.64], ["Ti", -0.86, -3.25, -0.64], ["O", -2.47, 2.65, 0.62], ["O", -0.95, 1.8, 3.07], ["O", -3.73, 0.1, 0.57]], "+2": [["O", 1.92, 0.22, 0.5], ["O", 0.6, 0.95, -1.66], ["O", 0.51, -1.89, 0.59], ["O", -0.76, -1.2, -1.49], ["O", 0.41, 2.3, 0.56], ["O", -2.19, 1.09, -1.69], ["O", 0.61, -0.51, 2.9], ["Ti", 2.23, 1.95, -0.67], ["Ti", 2.18, -1.51, 1.76], ["Ti", -0.77, 0.21, -3.08], ["Ba", 2.18, -1.46, -1.87], ["O", -2.28, -2.25, 0.63], ["Ti", -0.77, -3.17, -0.65], ["O", -2.31, 2.71, 0.6], ["O", -0.83, 1.88, 3.01], ["O", -3.67, 0.2, 0.57]]}}}, "notes": {"on all the methods": ["Charges from +3 to +1 were calculated, in a supercell of 60 atoms whose images lie 9.8 Å apart. There, at one mean-value k-point, away from Γ, VASP relaxed 58 defect structures with PBEsol, and then, with r²SCAN, the best at each charge that the defect held. A relaxation stops, often at its first step in the second functional, once it is predicted to gain under 4 meV more in the first or 8 meV in the second (16 after its first step), and that gain is counted. One that runs out of steps may have up to 50 meV left. The size correction (after Kumagai and Oba) uses a static permittivity of 24 to 47 by axis. Of the structures in PBEsol, 36 began from random distortions, at charges of +3, +2 and +1, and four of these came to no usable end. Where PBEsol left other forms near the best there, the lowest few were relaxed in r²SCAN too. Last, five in PBEsol began from the best structure of a nearby charge. That stage found no clearly lower state that is counted. Since the first supercell's size can decide between close structures, five more of them, at charges of +3 and +2, were relaxed in r²SCAN in a larger one too. No clearly lower state came of that.", "Only the nearest neighbours are listed, so longer bonds may be left out.", "Every value leaves out spin–orbit coupling, which in r²SCAN hardly changes the host's gap.", "The host was relaxed with its symmetry kept. On a coarser k-mesh that both codes took, VASP's gap with the supercell's PAW files differs from our DFT code's in HSE06 by −0.079 eV (−2.0%), and in DD-RSH-CAM by −0.089 eV (−1.8%). The conduction-band bottom is set by our DFT code's gap, so depths below it from VASP's cells would change by as much against VASP's own.", "DD-RSH-CAM's share of exact exchange comes from the electronic permittivity in r²SCAN, and wasn't made self-consistent. Fitted to the screening in the random-phase approximation on r²SCAN's bands, its inverse range is 1.46 Å⁻¹.", "The search can still miss a lower structure. In 91 settled defects of a random sample, twelve further random starting structures at each charge that they held lowered the least energy at some Fermi level by over 0.1 eV in 11, in r²SCAN's first supercell. The median of those falls was 0.4 eV (17% of the gap), and the largest 1.9 eV. Counting unstable charges too, 27 of 424 states fell by over 0.1 eV. This record's values include no such further random structures.", "To scale any error here, 0.1 eV is 2.5% of this crystal's gap in HSE06. The tests and other runs of ours that the methods' notes cite mostly used earlier builds of the programs."], "on r²SCAN": ["Aligned by the mean electrostatic potential, HSE06's valence-band top lies 0.73 eV below r²SCAN's, and its conduction-band bottom 0.41 eV above r²SCAN's, whose gap is 2.83 eV with the supercell's settings. Unless it is said below, a deep level stays put while those edges move, so its depth changes by that edge's shift.", "With r²SCAN, VASP also relaxed the states that are stable or nearly so in a larger supercell, of 130 atoms whose images lie 12.7 Å apart, and corrected them likewise. That changed their energies by +0.18 eV at +3, −0.02 eV at +2 and +0.08 eV at +1. The results include those changes, while the structures are the first cell's. Any other charge takes the change of the nearest one that was repeated. Counting from the valence-band top, the first cell alone gave (+3/+2) at 2.67 eV; (+2/0) not settled. A still larger cell might move (+3/+2) and the formation energy by up to as much again, either way.", "The level (+2/+1) isn't given: a further electron may well be held like the one before it, but this method can't show how deeply. It isn't known whether the defect can turn negative.", "At a charge of +3, it has 6 O at 1.93 to 2.96 Å, where Ba had 12 O at 2.78 to 2.93 Å (of which 6 O are now 2.99 to 3.78 Å away), and lies 1.0 Å off the site, and one O atom has moved 0.8 Å towards the defect's site. At a charge of +2, with one unpaired electron and 88% of the atoms' spin on one Nb, it has 7 O at 2.00 to 3.00 Å, where Ba had 12 O at 2.78 to 2.93 Å (of which 5 O are now 3.26 to 3.72 Å away), and lies 1.0 Å off the site.", "At a charge of +1 it or the atoms near it can rearrange, but the best such structure that was found misses being stable by 0.16 eV where it comes nearest: it has 6 O at 1.96 to 3.01 Å, where Ba had 12 O at 2.78 to 2.93 Å (of which 6 O are now 3.06 to 3.91 Å away), and lies 1.1 Å off the site.", "At a charge of +2 the defect can capture a hole from the valence-band top, which frees 2.47 eV. The atoms then move, by 3.0 amu^½ Å in mass-weighted distance, and give 0.78 eV to phonons, so the emission peaks at 1.69 eV. That relaxation includes its change of −0.15 eV from the first supercell to the larger one in r²SCAN, since that cell changed the two charges' energies unequally. Of the first supercell's 0.93 eV, 0.42 eV is the correction for the cell's size, mostly for the ions' polarisation beyond it. The motion and its forces are only those within the cell. By the forces that set off that motion, the phonons' mean energy is 67 meV, and so the Huang–Rhys factor is 12. That makes the band 0.54 eV wide at half its height in the cold, and 0.58 eV at 300 K. The two states' parabolas cross 0.92 eV up, which is the classical barrier to capture without light. Any error in HSE06's gap passes into these energies. Stiff modes rule the phonons' mean energy, so the Huang–Rhys factor is a lower bound. This isn't the light of a transition within Nb's own d or f shells, which wasn't calculated. The hole is taken from its band's edge, though by this method it first traps itself in this crystal, by 0.28 eV, which would lower the zero-phonon line by as much. In our tests of an earlier version of this method in GaN, emission peaks were 0.15 to 0.9 eV too low, or 4 to 26% of its gap.", "Where Nb has a partly filled d or f shell, its levels are less sure, since r²SCAN misplaces such a shell. At a charge of +1 a state with two unpaired electrons lay lowest in PBEsol, but had some of its charge in a band. So the one that was kept, with no unpaired electrons, may be an excited state, and that charge more stable than it seems.", "These further numbers aren't settled. By r²SCAN's own states, at +3, +2 and +1, (+2/+1) lies 0.09 eV inside the conduction band.", "Whether a charge more negative than +1 is stable isn't known, since that turns on an energy that this method can't give.", "These numbers aren't settled, and are only for information. With the Fermi level at the valence-band top, the formation energy came out at −0.40 eV or less at a charge of +1 and 3.54 eV or less at 0. A bound isn't a run's energy, but that of the next charge with a weakly bound carrier added.", "O₂ is taken as no richer than at 1000 K and 1 bar, and all else is at 0 K. With the Fermi level less than 2.26 eV above the valence-band top its energy is below zero, so it would form until it had pushed the Fermi level back.", "In such a compound of Ti, HSE06's gap may be too wide as well as too narrow, and the levels' depths err with it. The edges' error also passes into the formation energies of charged states, and of those with a shallow or localised carrier.", "The chemical potentials rest on energies at 0 K in r²SCAN, by our DFT code, of the elements, the host and any competing phases, each relaxed within its symmetry and searched for lower magnetic states in small cells. Those phases were picked from lists of known and predicted crystals by earlier calculations and learned potentials' estimates, so one may have been missed. Unmeasured cells that seem to be only the host with a little of the guest weren't counted.", "The potentials depend on a compound of which our lists have no measured structure. If it isn't really so stable, the defect would usually cost less."], "on HSE06": ["Our DFT code then relaxed the perfect cell and five of the defect's structures in HSE06, on the same lattice. The perfect cell's atoms moved by up to 0.04 Å, which gained 0.23 eV, and the defect's structures were given the same moves beforehand. The valence-band top and the gap of 4.16 eV are HSE06's by our DFT code for the crystal's own cell, whose atoms were relaxed likewise, but on a k-mesh and with its symmetry kept. That widened the gap by 0.20 eV.", "At each structure's end our DFT code searched for a lower electronic state, with the net spin free. The atoms were held in that search, so it can miss a state that is lower only once they have moved. For the states that count it found none more than 0.03 eV lower.", "At a charge of +3 the defect was also relaxed from the structure and spin that it has in DD-RSH-CAM, which gave no clearly lower state that it holds tightly.", "With r²SCAN, VASP also relaxed the states that are stable or nearly so in a larger supercell, of 130 atoms whose images lie 12.7 Å apart, and corrected them likewise. That changed their energies by +0.18 eV at +3, −0.02 eV at +2 and +0.08 eV at +1. HSE06 wasn't run in that cell, and its energies at those charges are given the same changes. A still larger cell might move a level by up to as much again, either way. Any other charge takes the change of the nearest one that was repeated.", "As the Fermi level rises through the gap, the defect's charge goes from +3 to +2, then +1, then 0. (+3/+2) lies 2.55 eV above the valence-band top and 1.61 eV below the conduction-band bottom. (+2/+1) lies 3.59 eV above the valence-band top and 0.57 eV below the conduction-band bottom. (+1/0) isn't settled: at a charge of 0, a further electron may well be held like the one before it, but this method can't show by how much. It isn't known whether the defect can turn negative.", "Counting from the valence-band top, the study from r²SCAN's energies, in HSE06's gap of 3.96 eV on r²SCAN's structure, has (+3/+2) at 2.47 eV; (+2/+1) not settled; (+1/0) not settled. Not all of that study's levels are settled.", "At a charge of +3, it has 6 O at 1.91 to 3.01 Å, where Ba had 12 O at 2.75 to 2.95 Å (of which 6 O are now 3.01 to 3.83 Å away), and lies 1.0 Å off the site, and one O atom has moved 0.9 Å towards the defect's site. At a charge of +2, with one unpaired electron and 77% of the atoms' spin on one Nb, it has 6 O at 1.96 to 3.03 Å, where Ba had 12 O at 2.75 to 2.95 Å (of which 6 O are now 3.02 to 3.78 Å away), and lies 1.0 Å off the site. At a charge of +1, with two unpaired electrons and 77% of the atoms' spin on one Ti and one Nb, it has 6 O at 1.96 to 3.02 Å, where Ba had 12 O at 2.75 to 2.95 Å (of which 6 O are now 3.03 to 3.78 Å away), and lies 1.1 Å off the site.", "The defect's own relaxation in HSE06 gained 0.19 eV at +3, 0.12 eV at +2 and 0.62 eV at +1.", "At a charge of +2 the defect can capture a hole from the valence-band top, which frees 2.55 eV. The atoms then move, by 3.7 amu^½ Å in mass-weighted distance, and give 0.95 eV to phonons, so the emission peaks at 1.60 eV. That relaxation includes its change of −0.15 eV from the first supercell to the larger one in r²SCAN, since that cell changed the two charges' energies unequally. Of the first supercell's 1.10 eV, 0.42 eV is the correction for the cell's size, mostly for the ions' polarisation beyond it. The motion and its forces are only those within the cell. By the forces that set off that motion, the phonons' mean energy is 64 meV, and so the Huang–Rhys factor is 15. That makes the band 0.58 eV wide at half its height in the cold, and 0.63 eV at 300 K. The two states' parabolas cross 0.67 eV up, which is the classical barrier to capture without light. Any error in HSE06's gap passes into these energies. Stiff modes rule the phonons' mean energy, so the Huang–Rhys factor is a lower bound. This isn't the light of a transition within Nb's own d or f shells, which wasn't calculated. This hybrid's light, as it's calculated here, wasn't checked against measurement.", "Where Nb has a partly filled d or f shell, its levels are less sure, since its starting structures and spins come from semilocal functionals, and a hybrid too can misplace such a shell.", "In such a compound of Ti, HSE06's gap may be too wide as well as too narrow, and the levels' depths err with it."], "on DD-RSH-CAM": ["Our DFT code then relaxed the perfect cell and five of the defect's structures in DD-RSH-CAM, on the same lattice. The perfect cell's atoms moved by up to 0.04 Å, which gained 0.33 eV, and the defect's structures were given the same moves beforehand. The valence-band top and the gap of 5.19 eV are DD-RSH-CAM's by our DFT code for the crystal's own cell, whose atoms were relaxed likewise, but on a k-mesh and with its symmetry kept. That widened the gap by 0.26 eV. DD-RSH-CAM's share of exact exchange falls from 100% at short range to 19% at long range, which is the inverse of the crystal's electronic permittivity, and is half way between at 0.3 Å. Where a band edge is made of d levels whose shell isn't full, DD-RSH-CAM's gap can be far too wide: by 1 to 3 eV in the monoxides from MnO to NiO (Liu et al., 2020, J. Phys.: Condens. Matter 32, 015502). In our tests it is 0.7 eV too wide in TiO₂, whose shell is empty, and in LiCoO₂, whose cobalt has no moment, it is 6.5 eV where HSE06 gives 4.2.", "At each structure's end our DFT code searched for a lower electronic state, with the net spin free. The atoms were held in that search, so it can miss a state that is lower only once they have moved. For the states that count it found none more than 0.03 eV lower.", "At a charge of +3 the defect was also relaxed from the structure and spin that it has in HSE06, which gave no clearly lower state that it holds tightly.", "With r²SCAN, VASP also relaxed the states that are stable or nearly so in a larger supercell, of 130 atoms whose images lie 12.7 Å apart, and corrected them likewise. That changed their energies by +0.18 eV at +3, −0.02 eV at +2 and +0.08 eV at +1. DD-RSH-CAM wasn't run in that cell, and its energies at those charges are given the same changes. A still larger cell might move a level by up to as much again, either way. Any other charge takes the change of the nearest one that was repeated.", "As the Fermi level rises through the gap, the defect's charge goes from +3 to +2, then +1, then 0. (+3/+2) lies 3.02 eV above the valence-band top and 2.17 eV below the conduction-band bottom. (+2/+1) lies 3.94 eV above the valence-band top and 1.25 eV below the conduction-band bottom. (+1/0) isn't settled: at a charge of 0, a further electron may well be held like the one before it, but this method can't show by how much. It isn't known whether the defect can turn negative.", "Counting from the valence-band top, the study from r²SCAN's energies, in HSE06's gap of 4.0 eV, has (+3/+2) at 2.47 eV; (+2/+1) not settled; (+1/0) not settled. That puts (+3/+2) 1.49 eV below HSE06's conduction-band bottom. Not all of that study's levels are settled.", "At a charge of +3, it has 6 O at 1.90 to 3.06 Å, where Ba had 12 O at 2.75 to 2.96 Å (of which 6 O are now 2.99 to 3.87 Å away), and lies 1.1 Å off the site, and one O atom has moved 1.1 Å towards the defect's site. At a charge of +2, with one unpaired electron and 78% of the atoms' spin on one Nb, it has 6 O at 1.95 to 3.04 Å, where Ba had 12 O at 2.75 to 2.96 Å (of which 6 O are now 3.03 to 3.79 Å away), and lies 1.0 Å off the site. At a charge of +1, with two unpaired electrons and 81% of the atoms' spin on one Ti and one Nb, it has 6 O at 1.94 to 3.03 Å, where Ba had 12 O at 2.75 to 2.96 Å (of which 6 O are now 3.04 to 3.80 Å away), and lies 1.1 Å off the site.", "The defect's own relaxation in DD-RSH-CAM gained 0.35 eV at +3, 0.19 eV at +2 and 1.06 eV at +1.", "At a charge of +2 the defect can capture a hole from the valence-band top, which frees 3.02 eV. The atoms then move, by 5.0 amu^½ Å in mass-weighted distance, and give 1.08 eV to phonons, so the emission peaks at 1.94 eV. That relaxation includes its change of −0.15 eV from the first supercell to the larger one in r²SCAN, since that cell changed the two charges' energies unequally. Of the first supercell's 1.23 eV, 0.38 eV is the correction for the cell's size, mostly for the ions' polarisation beyond it. The motion and its forces are only those within the cell. By the forces that set off that motion, the phonons' mean energy is 61 meV. That makes the band 0.60 eV wide at half its height in the cold, and 0.66 eV at 300 K. The two states' parabolas cross 0.88 eV up, which is the classical barrier to capture without light. Any error in DD-RSH-CAM's gap passes into these energies. Stiff modes rule the phonons' mean energy, and far softer ones the atoms' motion, so that Huang–Rhys factor can't be trusted. This isn't the light of a transition within Nb's own d or f shells, which wasn't calculated. This hybrid's light, as it's calculated here, wasn't checked against measurement.", "Where Nb has a partly filled d or f shell, its levels are less sure, since its starting structures and spins come from semilocal functionals, and a hybrid too can misplace such a shell."]}, "run_times": ["HSE06 single point, with a search for lower states, in our DFT code, 2 runs (60 atoms): 92 to 247 s each on 8 vCPUs (AMD EPYC, Intel Xeon).", "HSE06 relaxation, with a search for lower states, in our DFT code, 6 runs (60 atoms): 240 to 1,513 s each on 8 vCPUs (AMD EPYC, Intel Xeon).", "HSE06 band edges of the host in our DFT code (5 atoms): 7 s on 16 vCPUs (AMD EPYC).", "HSE06 relaxation of the host's own cell in our DFT code (5 atoms): 13 s on 8 vCPUs (AMD EPYC).", "HSE06 band edges of the host in our DFT code (5 atoms): 16 s on 8 vCPUs (Intel Xeon).", "DD-RSH-CAM single point, with a search for lower states, in our DFT code, 2 runs (60 atoms): 151 to 341 s each on 8 vCPUs (AMD EPYC, Intel Xeon).", "DD-RSH-CAM relaxation, with a search for lower states, in our DFT code, 7 runs (60 atoms): 403 to 4,918 s each on 8 vCPUs (AMD EPYC, Intel Xeon).", "DD-RSH-CAM band edges of the host in our DFT code (5 atoms): 13 s on 16 vCPUs (AMD EPYC).", "DD-RSH-CAM relaxation of the host's own cell in our DFT code (5 atoms): 23 s on 8 vCPUs (AMD EPYC).", "DD-RSH-CAM band edges of the host in our DFT code (5 atoms): 83 s on 8 vCPUs (Intel Xeon).", "HSE06 single point of a reference in our DFT code, 2 runs (1 atoms): 19 to 20 s each on 8 vCPUs (AMD EPYC).", "r²SCAN single point, with a search for lower states, in our DFT code, 3 runs (60 atoms): 25 to 114 s each on 8 vCPUs (AMD EPYC, Intel Xeon).", "r²SCAN single point of a reference in our DFT code, 2 runs (1 atoms): 2 to 5 s each on 8 vCPUs (AMD EPYC).", "G₀W₀ of the host in our DFT code (5 atoms): 6 s on 16 vCPUs (AMD EPYC).", "G₀W₀ of a doped supercell in our DFT code (60 atoms): 48 s on 16 vCPUs (AMD EPYC)."]}